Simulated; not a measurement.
{"formula": "ScGa3N4", "space_group": "Cm", "property": "core-level shift in X-ray photoemission", "of": {"line": "Sc 2p", "reference": "scandium, in space group 194"}, "method": {"name": "r²SCAN without spin–orbit coupling, with a core electron taken out of one atom in a supercell of 64 atoms, and the valence electrons relaxed (ΔSCF). Our own script subtracts the reference crystal's result", "program": "VASP 6.6.1, with our DFT code and pydefect 0.10.1 for a charged supercell's images", "known_error": "In our tests on 31 lines of mostly covalent crystals with a gap and no oxygen or halogen, it missed the measured shifts by 0.3 eV on average, usually too high, and by about 0.9 in diamond, AlN and ZnS, while in ionic oxides most shifts were about 1 eV too high."}, "notes": ["The hole leaves the supercell charged. The screening part includes a correction of +0.38 eV for its periodic images, with the electrons' permittivity of 5.7 to 5.9 that our DFT code gives in r²SCAN.", "Counted from the valence band's top, as the known error's measurements of such crystals are too, a shift tells as much of that top as of the atom's charge. Counted from the Fermi level, as most spectra are, the line would lie higher by up to that top's real distance from the conduction band. The top is r²SCAN's, whose error differs between kinds of state, so a small shift between two crystals with unlike tops may be the functional's.", "A positive shift is a higher binding energy than the reference's. The initial-state part is from the level's depth in the ground state, and the screening part is positive where the hole is screened less well than in the reference. Satellites, vibrations and surfaces are left out.", "The level's depth is from the crystal's own cell, and the screening part from two runs of the supercell with the same settings, with the hole and without. There the hole's atom is a species of its own, and the others may have softer PAW files.", "The reference was calculated at its measured structure.", "The remaining notes are on the crystal's structure and ground state.", "The gap in r²SCAN is typically 20 to 30% too narrow, by our tests."], "structure": {"cell": {"a": 11.922, "b": 3.263, "c": 5.664, "beta": 118.33}, "sites": [["Sc", "2a", 0, 0, 0], ["Ga", "2a", 0.2433, 0, 0.9038], ["Ga", "2a", 0.4974, 0, 0.4916], ["Ga", "2a", 0.7493, 0, 0.4161], ["N", "2a", 0.057, 0, 0.7067], ["N", "2a", 0.3067, 0, 0.3015], ["N", "2a", 0.5645, 0, 0.242], ["N", "2a", 0.8014, 0, 0.8011]], "relaxed_in": "r²SCAN", "starting_structure": "an ordered model of a disordered alloy, made by putting other elements into a structure from the Materials Project or the Crystallography Open Database and relaxing it with the learned potential PET-OMat"}, "values": {"binding_energy_from_the_valence_band_top_eV": 397.51, "binding_energy_shift_eV": -0.79, "initial_state_part_eV": -2.89, "screening_part_eV": 2.09, "counted_from": "the valence band's top", "reference_counted_from": "the Fermi level"}, "ground_state": {"method": "r²SCAN", "program": "our DFT code", "energy_above_hull_meV_per_atom": 135, "magnetic_order": "none"}, "run_times": {"this_property": ["Our DFT code, r²SCAN DFPT permittivity and Born charges with their ground state (8 atoms, 200 k-points, further k-points of its own for the field's response): 13 s on 16 vCPUs (AMD EPYC).", "pydefect, image-charge correction: 1 s on 4 vCPUs (Intel Xeon).", "Its runs, timed or not, include those on its reference."]}}